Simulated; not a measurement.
{"formula": "LaOs4B4", "space_group": "P4_2/n", "property": "Mössbauer parameters", "of": {"nucleus": "189Os"}, "method": {"name": "r²SCAN", "program": "dft", "known_error": "These runs use's own PAW data, which differ from the ground state's."}, "notes": ["The parameters are for atoms at rest. Velocities are for the γ ray of 36.2 keV. The coupling is eQVzz, for the ground level's tabulated quadrupole moment Q of +860 mb (Stone, IAEA, INDC(NDS)-0833, 2021).", "The isomer shift is against a source of ¹⁸⁹Ir, from the density at the nucleus by a straight line that is fitted to the measured shifts of 5 sites. So few sites, none of them in an alloy, make the known error itself unsure, and three of them are complex ions, which we calculated in salts of our own choice. We haven't compared this nucleus's calculated couplings with measured ones.", "Spin–orbit coupling is left out, which can move the gradients at and beside Os. In our tests it moved some heavy elements' by next to nothing, and Bi's in Bi₂Se₃ by over half.", "Where the asymmetry is near 1, the signs and Vzz's axis say little."], "values": {"sites": {"Os": {"isomer_shift_mm_per_s": -0.16, "quadrupole_coupling_mm_per_s": 11.59, "Vzz_1e21_V_per_m2": 16.3, "asymmetry": 0.86, "Vzz_axis": "at 36° to its shortest bond (to B)"}}}, "structure": {"origin_choice": 2, "cell": {"a": 7.642, "c": 3.983}, "sites": [["La", "2a", 0.25, 0.25, 0.25], ["Os", "8g", 0.105, 0.6443, 0.1411], ["B", "8g", 0.031, 0.9143, 0.1416]], "relaxed_in": "r²SCAN", "starting_structure": "a calculated one from the Materials Project"}, "ground_state": {"method": "r²SCAN", "program": "dft", "energy_above_hull_meV_per_atom": 0, "magnetic_order": "none"}, "notes_on_the_results": {"notes": ["By Löwdin's projections in the DFT code, Os's d orbitals hold 6.86 electrons, and dxy + dx²−y² − (dxz + dyz)/2 − dz² is −0.18, with z along the axis of Vzz. These counts move charge from anions to cations, so they compare only between sites with like neighbours, and to about 0.03 electron. A positive imbalance makes Vzz more positive, but uneven p orbitals, which aren't counted, often outweigh it."]}, "run_times": {"this_property": ["r²SCAN single point with electric field gradients (18 atoms, 784 k-points): 2.8 min on 4 vCPUs (Intel Xeon).", "r²SCAN single point with electric field gradients on a coarser k-mesh as a check (18 atoms, 400 k-points): 43 s on 4 vCPUs (Intel Xeon).", "r²SCAN single point (18 atoms, 400 k-points): 18 s on 16 vCPUs (AMD EPYC).", "Together these used 19 vCPU-minutes."]}}